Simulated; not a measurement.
{"series": "Core levels after adsorption of H2Se on the close-packed faces of bare metals", "what_changes": "the metal", "about": "These values are gathered from the members' own records, and the series may have further members that aren't given here. A pair of members is compared in the methods that have both. The methods disagree on it if two put it in opposite orders, each by more than any stated margin, and it's otherwise too close to tell if one is within that margin. Signs are counted likewise. A percentage is null where the mean size is within the margin. Agreement between methods doesn't show that they're right.", "quantities": [{"quantity": "Se 3d5/2 binding energy from the Fermi level, in eV", "methods_and_checks": ["Plane-wave PAW DFT in VASP 6.6.1, as the difference of total energies with and without a core hole, corrected on a surface for the hole's periodic images. Each functional takes the same structure, which r²SCAN+rVV10 in our DFT code relaxed, mostly from a learned potential's proposal. Each element's binding energies are tied to one measured line, so the functionals' agreement on their size shows little, and it's their changes between members that test them. The runs have a frozen core, and on our test molecules r²SCAN's 2p shifts of Al, Si, P and S were on average 6 to 7% larger than all-electron PySCF's, by up to 0.6 eV, and some metals' were off by as large a share or more. A small shift whose initial- and final-state parts nearly cancel can be off by a larger one. A member with unlike atoms of an element gives the sort that its note names. Unless the quantity names an element, that atom can be of another element from one member to the next, as the one that binds comes first. Outside metals each face has its own zero, its vacuum level, so a change of binding energy between faces includes that of their potentials, and spectra wouldn't show it as it stands. Members can differ in their site and coverage, and their own records have the known errors."], "members": [{"member": "bare Cu(111)", "note": "3d5/2 of Se in H2Se, bonded to 2 H, and to Cu of the surface; its sort is unchecked against measurements", "r²SCAN": 56.3, "RPBE": 56.07, "PBEsol": 55.93}, {"member": "bare Mo(110)", "note": "3d5/2 of Se in H2Se, bonded to 2 H, and to 2 Mo of the surface; its sort is unchecked against measurements", "r²SCAN": 56.24, "RPBE": 56.0, "PBEsol": 55.92}, {"member": "bare Ru(0001)", "note": "3d5/2 of Se in H2Se, bonded to 2 H, and to Ru of the surface; its sort is unchecked against measurements", "r²SCAN": 56.1, "RPBE": 55.88, "PBEsol": 55.74}, {"member": "bare Rh(111)", "note": "3d5/2 of Se in H2Se, bonded to 2 H, and to Rh of the surface; its sort is unchecked against measurements", "r²SCAN": 56.14, "RPBE": 55.91, "PBEsol": 55.76}, {"member": "bare Ir(111)", "note": "3d5/2 of Se in H2Se, bonded to 2 H, and to Ir of the surface; its sort is unchecked against measurements", "r²SCAN": 56.19, "RPBE": 55.99, "PBEsol": 55.85}], "agreement": {"margin": 0.1, "all methods": {"on_each_member's_sign": {"agree": 5, "disagree": 0}, "on_each_pair's_order": {"agree": 3, "disagree": 0, "too_close_to_tell": 7}}, "RPBE against r²SCAN": {"on_each_member's_sign": {"agree": 5, "disagree": 0}, "on_each_pair's_order": {"agree": 3, "disagree": 0, "too_close_to_tell": 7}, "mean_difference": -0.224, "mean_absolute_difference_as_percent_of_the_mean_size": 0.4, "mean_absolute_difference_in_changes_between_members_as_percent_of_their_mean_size": null}, "PBEsol against r²SCAN": {"on_each_member's_sign": {"agree": 5, "disagree": 0}, "on_each_pair's_order": {"agree": 3, "disagree": 0, "too_close_to_tell": 7}, "mean_difference": -0.354, "mean_absolute_difference_as_percent_of_the_mean_size": 0.6, "mean_absolute_difference_in_changes_between_members_as_percent_of_their_mean_size": null}}}, {"quantity": "shift from free H2Se's Se bonded to 2 H, in eV", "methods_and_checks": ["Plane-wave PAW DFT in VASP 6.6.1, as the difference of total energies with and without a core hole, corrected on a surface for the hole's periodic images. Each functional takes the same structure, which r²SCAN+rVV10 in our DFT code relaxed, mostly from a learned potential's proposal. Each element's binding energies are tied to one measured line, so the functionals' agreement on their size shows little, and it's their changes between members that test them. The runs have a frozen core, and on our test molecules r²SCAN's 2p shifts of Al, Si, P and S were on average 6 to 7% larger than all-electron PySCF's, by up to 0.6 eV, and some metals' were off by as large a share or more. A small shift whose initial- and final-state parts nearly cancel can be off by a larger one. A member with unlike atoms of an element gives the sort that its note names. Unless the quantity names an element, that atom can be of another element from one member to the next, as the one that binds comes first. Outside metals each face has its own zero, its vacuum level, so a change of binding energy between faces includes that of their potentials, and spectra wouldn't show it as it stands. Members can differ in their site and coverage, and their own records have the known errors."], "members": [{"member": "bare Cu(111)", "note": "3d5/2 of Se in H2Se, bonded to 2 H, and to Cu of the surface; counted from free H2Se's Se bonded to 2 H; its sort is unchecked against measurements", "r²SCAN": -1.32, "RPBE": -1.59, "PBEsol": -1.36}, {"member": "bare Mo(110)", "note": "3d5/2 of Se in H2Se, bonded to 2 H, and to 2 Mo of the surface; counted from free H2Se's Se bonded to 2 H; its sort is unchecked against measurements", "r²SCAN": -1.6, "RPBE": -1.83, "PBEsol": -1.55}, {"member": "bare Ru(0001)", "note": "3d5/2 of Se in H2Se, bonded to 2 H, and to Ru of the surface; counted from free H2Se's Se bonded to 2 H; its sort is unchecked against measurements", "r²SCAN": -1.32, "RPBE": -1.53, "PBEsol": -1.3}, {"member": "bare Rh(111)", "note": "3d5/2 of Se in H2Se, bonded to 2 H, and to Rh of the surface; counted from free H2Se's Se bonded to 2 H; its sort is unchecked against measurements", "r²SCAN": -1.2, "RPBE": -1.39, "PBEsol": -1.16}, {"member": "bare Ir(111)", "note": "3d5/2 of Se in H2Se, bonded to 2 H, and to Ir of the surface; counted from free H2Se's Se bonded to 2 H; its sort is unchecked against measurements", "r²SCAN": -0.72, "RPBE": -0.93, "PBEsol": -0.72}], "agreement": {"margin": 0.1, "all methods": {"on_each_member's_sign": {"agree": 5, "disagree": 0}, "on_each_pair's_order": {"agree": 9, "disagree": 0, "too_close_to_tell": 1}}, "RPBE against r²SCAN": {"on_each_member's_sign": {"agree": 5, "disagree": 0}, "on_each_pair's_order": {"agree": 9, "disagree": 0, "too_close_to_tell": 1}, "mean_difference": -0.222, "mean_absolute_difference_as_percent_of_the_mean_size": 18.0, "mean_absolute_difference_in_changes_between_members_as_percent_of_their_mean_size": 9.6}, "PBEsol against r²SCAN": {"on_each_member's_sign": {"agree": 5, "disagree": 0}, "on_each_pair's_order": {"agree": 9, "disagree": 0, "too_close_to_tell": 1}, "mean_difference": 0.014, "mean_absolute_difference_as_percent_of_the_mean_size": 2.4, "mean_absolute_difference_in_changes_between_members_as_percent_of_their_mean_size": 11.7}}}, {"quantity": "shift from the substrate's own line, of a surface atom that the species has changed, in eV", "methods_and_checks": ["Plane-wave PAW DFT in VASP 6.6.1, as the difference of total energies with and without a core hole, corrected on a surface for the hole's periodic images. Each functional takes the same structure, which r²SCAN+rVV10 in our DFT code relaxed, mostly from a learned potential's proposal. Each element's binding energies are tied to one measured line, so the functionals' agreement on their size shows little, and it's their changes between members that test them. The runs have a frozen core, and on our test molecules r²SCAN's 2p shifts of Al, Si, P and S were on average 6 to 7% larger than all-electron PySCF's, by up to 0.6 eV, and some metals' were off by as large a share or more. A small shift whose initial- and final-state parts nearly cancel can be off by a larger one. A member with unlike atoms of an element gives the sort that its note names. Unless the quantity names an element, that atom can be of another element from one member to the next, as the one that binds comes first. Outside metals each face has its own zero, its vacuum level, so a change of binding energy between faces includes that of their potentials, and spectra wouldn't show it as it stands. Members can differ in their site and coverage, and their own records have the known errors."], "members": [{"member": "bare Cu(111)", "note": "2p3/2 of surface Cu bonded to 9 Cu, and to Se of the species; its sort is unchecked against measurements", "r²SCAN": -0.02, "RPBE": -0.02, "PBEsol": -0.02}, {"member": "bare Mo(110)", "note": "3d5/2 of surface Mo bonded to 10 Mo, and to Se of the species; its sort is unchecked against measurements", "r²SCAN": -0.18, "RPBE": -0.2, "PBEsol": -0.2}, {"member": "bare Ru(0001)", "note": "3d5/2 of surface Ru bonded to 9 Ru, and to Se of the species; its sort is unchecked against measurements", "r²SCAN": -0.28, "RPBE": -0.27, "PBEsol": -0.25}, {"member": "bare Rh(111)", "note": "3d5/2 of surface Rh bonded to 9 Rh, and to Se of the species; its sort is unchecked against measurements", "r²SCAN": -0.1, "RPBE": -0.13, "PBEsol": -0.14}, {"member": "bare Ir(111)", "note": "4f7/2 of surface Ir bonded to 9 Ir, and to Se of the species; its sort is unchecked against measurements", "r²SCAN": -0.16, "RPBE": -0.17, "PBEsol": -0.17}], "agreement": {"margin": 0.1, "all methods": {"on_each_member's_sign": {"agree": 3, "disagree": 0, "too_close_to_tell": 2}, "on_each_pair's_order": {"agree": 4, "disagree": 0, "too_close_to_tell": 6}}, "RPBE against r²SCAN": {"on_each_member's_sign": {"agree": 3, "disagree": 0, "too_close_to_tell": 2}, "on_each_pair's_order": {"agree": 4, "disagree": 0, "too_close_to_tell": 6}, "mean_difference": -0.01, "mean_absolute_difference_as_percent_of_the_mean_size": 9.5, "mean_absolute_difference_in_changes_between_members_as_percent_of_their_mean_size": 16.7}, "PBEsol against r²SCAN": {"on_each_member's_sign": {"agree": 3, "disagree": 0, "too_close_to_tell": 2}, "on_each_pair's_order": {"agree": 4, "disagree": 0, "too_close_to_tell": 6}, "mean_difference": -0.008, "mean_absolute_difference_as_percent_of_the_mean_size": 13.5, "mean_absolute_difference_in_changes_between_members_as_percent_of_their_mean_size": 26.7}}}]}